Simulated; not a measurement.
{"formula": "GaTeF", "space_group": "Pnnm", "property": "band gap under pressure", "method": {"name": "r²SCAN+rVV10, from cells of slightly less and more volume with the shape and atoms relaxed, at 0 K", "program": "dft", "known_error": "In our tests of r²SCAN on nine mostly stiff crystals without moments, the gap's dE/d ln V was on average 1.0 eV from the measured one and its dE/dP 7 meV per GPa, though a soft crystal's error per GPa can be many times that."}, "notes": ["Its molecules, chains or layers are only weakly bound to one another, so the modulus, and any slope per GPa, is rough.", "The slopes leave out spin–orbit coupling, which can change them.", "The remaining notes are on the crystal's structure and ground state.", "The gap in r²SCAN+rVV10 is typically 20 to 30% too narrow, by our tests.", "With spin–orbit coupling a gap in r²SCAN+rVV10 is usually too narrow, so it needn't be nearer the real one than the gap without."], "caution": "Some of these results are doubtful; see the notes after them.", "structure": {"cell": {"a": 5.364, "b": 12.449, "c": 4.113}, "sites": [["Ga", "4g", -0.0107, 0.1763, 0], ["Te", "4g", 0.2008, 0.3667, 0], ["F", "4g", 0.2329, 0.0777, 0]], "relaxed_in": "r²SCAN+rVV10", "starting_structure": "a calculated one from the Open Quantum Materials Database"}, "values": {"gap_slope_with_pressure_meV_per_GPa": null, "gap_slope_with_log_volume_eV": null, "least_direct_gap_slope_with_log_volume_eV": 2.7, "hydrostatic_bulk_modulus_GPa": 25.8}, "ground_state": {"method": "r²SCAN+rVV10", "program": "dft", "energy_above_hull_meV_per_atom": 98, "band_gap_eV": 2.42, "band_gap_with_spin_orbit_eV": 2.18, "magnetic_order": "none"}, "notes_on_the_results": {"notes": ["With 2% less and more volume (steps of 0.02 in ln V), and the shape and atoms relaxed, the pressure changes by +0.55 and −0.48 GPa, which is a bulk modulus of 25.8 GPa. Each 1% of volume changes a by 0.49%, b by 0.42% and c by 0.09%.", "The r²SCAN+rVV10 gap changes by −61 meV when squeezed and by +33 meV when stretched. Those make no single slope. The squeezed side alone gives a dE/d ln V of 3.06 eV and the stretched side 1.67, and neither counts as a result.", "The least direct gap changes by −59 meV when squeezed and by +49 meV when stretched, so its dE/d ln V is 2.70 eV and its dE/dP is −104.9 meV per GPa."]}, "run_times": {"this_property": ["r²SCAN+rVV10 relaxation in a fixed cell, 8 runs (12 atoms, 140 k-points): from 8 s (1 step) to 24 s (3 steps) on 16 vCPUs, summing to 2.0 min.", "r²SCAN+rVV10 single point with band energies, 3 runs (12 atoms, 40 k-points, bands at 35 k-points): 27 s each on 4 vCPUs (Intel Xeon), summing to 81 s.", "Together these used 37 vCPU-minutes."]}}